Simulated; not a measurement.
{"formula": "KPbAsCl6", "space_group": "P312", "property": "orbital make-up of the electronic states", "method": {"name": "r²SCAN+rVV10, with Löwdin's projections of the states", "program": "our DFT code", "known_error": "In our tests on 61 crystals, our DFT code and VASP agreed within 0.05 eV on a centre and 1 point on a share nine times in ten, but another choice of orbitals often changes a share by 10 to 60% of itself, and typically moves a centre by 0.1 eV, or by 0.3 for an early metal's d and 0.7 for a metal's p."}, "notes": ["Our DFT code projects the states on free atoms' orbitals, made orthogonal by Löwdin's method, and our own script averages over energy, so counts and shares are approximate.", "A shell's centre is the mean energy of the middle 80% of its filled states, over all its element's atoms, and its marks are the means around their 10% and 90% points. Its count includes its share of the bonds, so a formally empty shell has one too.", "Energies are from the valence-band top, and states are counted down to −17 eV. A shell may have gaps between its marks, so its centre is a mean and needn't be a level. Weight in a distant band can pull a mark far out, and the centre too.", "The shares of the highest filled and the lowest empty state are means over any states that are degenerate with them. Those within 0.3 eV can differ, since a flatter band nearby can outweigh that state.", "The rest of the states lies in shells that aren't named, such as most elements' outer s, or in no orbital, as between the atoms. Most metals' empty p shells aren't projected on, so their neighbours' counts and shares take in part of that weight.", "These states are calculated without spin–orbit coupling, which would split Pb 6p.", "The remaining notes are on the crystal's structure and ground state.", "Without spin–orbit coupling, the gap in r²SCAN+rVV10 of a halide of Tl or Pb is typically about 10% too narrow.", "With spin–orbit coupling a gap in r²SCAN+rVV10 is usually too narrow, so it needn't be nearer the real one than the gap without."], "structure": {"cell": {"a": 7.035, "c": 6.404}, "sites": [["K", "1a", 0, 0, 0], ["Pb", "1d", "1/3", "2/3", 0.5], ["As", "1f", "2/3", "1/3", 0.5], ["Cl", "6l", 0.3843, 0.0405, 0.7318]], "relaxed_in": "r²SCAN+rVV10", "starting_structure": "a calculated one from the Alexandria database"}, "values": {"filled_shells": {"K 3p": {"electrons_per_atom": 6.0, "centre_eV": -11.87, "lower_mark_eV": -11.9, "upper_mark_eV": -11.8}, "Pb 6s": {"electrons_per_atom": 2.0, "centre_eV": -5.83, "lower_mark_eV": -7.5, "upper_mark_eV": -0.3}, "Pb 6p": {"electrons_per_atom": 1.2, "centre_eV": null, "lower_mark_eV": null, "upper_mark_eV": -1.9}, "As 4s": {"electrons_per_atom": 2.0, "centre_eV": -8.93, "lower_mark_eV": -14.9, "upper_mark_eV": -0.2}, "As 4p": {"electrons_per_atom": 2.2, "centre_eV": null, "lower_mark_eV": null, "upper_mark_eV": -3.8}, "Cl 3p": {"electrons_per_atom": 5.5, "centre_eV": -1.92, "lower_mark_eV": -3.9, "upper_mark_eV": -0.7}}, "shares_within_0.3_eV_of_the_valence_band_top_percent": {"Cl 3p": 79, "As 4s": 15, "Pb 6s": 5, "the rest": 1}, "shares_within_0.3_eV_of_the_conduction_band_bottom_percent": {"As 4p": 44, "Pb 6p": 23, "Cl 3p": 20, "the rest": 13}, "shares_of_the_highest_filled_state_percent": {"Cl 3p": 79, "As 4s": 17, "Pb 6s": 4, "the rest": 1}, "shares_of_the_lowest_empty_state_percent": {"As 4p": 36, "Pb 6p": 30, "Cl 3p": 14, "the rest": 21}}, "ground_state": {"method": "r²SCAN+rVV10", "program": "our DFT code", "energy_above_hull_meV_per_atom": 86, "magnetic_order": "none"}, "notes_on_the_results": {"notes": ["Part of Pb 6p lies far down, among the s bands, which pull its lower mark down to −14.5 eV, and can pull its centre too, which comes out at −4.49 eV, so neither is given as a value.", "Part of As 4p lies far down, among the s bands, which pull its lower mark down to −14.4 eV, and can pull its centre too, which comes out at −5.13 eV, so neither is given as a value.", "The highest energy at which K 3p holds most of the states is −11.83 eV, and the next band begins 2.00 eV above that."]}, "run_times": {"this_property": ["Our DFT code, r²SCAN+rVV10 single point with density of states (9 atoms, 4×4×4 k-mesh, 9×9×9 k-mesh for the density of states): 23 s on 16 vCPUs (Intel Xeon)."]}}